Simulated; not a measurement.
{"property": "core-level binding energies and their shifts (XPS)", "surface": "hydroxylated monoclinic ZrO₂(001), with 7.5 bridging OH per nm²", "species": "What this step leaves on the surface.", "step": "First ligand exchange, on hydroxylated monoclinic ZrO₂(001), with 7.5 bridging OH per nm²: Ti(OiPr)₄ binds at O–H and loses OiPr as iPrOH", "equation": "O–H* + Ti(OiPr)₄ → O–Ti(OiPr)₃* + iPrOH", "notation": "A star marks what is bound to the surface. OiPr is isopropoxo.", "molecules": ["Ti(OiPr)₄, tetraisopropoxotitanium (TTIP)", "iPrOH, isopropanol"], "structure_from": "r²SCAN+rVV10 in our DFT code relaxed it, after a search with a learned potential. In that functional the step's energy is -2.33 eV, where a negative one is downhill. That doesn't show that the step occurs, and the product may have lower forms.", "series": ["Core levels after a step on several surfaces: Ti(OiPr)₄ binds at X–H and loses OiPr as iPrOH, changing the surface", "Core levels after a step on hydroxylated monoclinic ZrO₂(001), with 7.5 bridging OH per nm²: TiL₄ binds at O–H and loses L as HL, changing the ligand L", "Core levels after a step on hydroxylated monoclinic ZrO₂(001), with 7.5 bridging OH per nm²: Ti(OiPr)₄ loses one OiPr after another, the first as it arrives from the gas, changing the number of ligands already lost"], "slab": "The slab was cut from the bulk crystal, with 4 trilayers, of which the lowest is held. Water was split on it, at places that were sought with the learned potential PET-MAD and ranked in r²SCAN+rVV10. Its back has the same ending, which is held too. Here its cell has 75 O, 32 Zr, 36 H, Ti and 9 C in all, on 1.07 nm², which makes 0.93 of the added species per nm².", "definition": "A binding energy is the energy that takes one electron out of that atom's core shell, with the other electrons relaxed and the nuclei held, as in the main line of an X-ray photoelectron spectrum (XPS). It counts from the clean face's vacuum level, with the substrate's own lines held where they are on the clean face, as spectra are aligned in practice. A measured spectrum counts from the sample's Fermi level, and so lies several eV lower, so it's the distances between the lines here, the substrate's included, that compare with one. A shift is this line less the other, so that a positive one is a higher binding energy. Its initial-state part is the change in the depth of the shell's Kohn–Sham level without a hole, and its final-state part is the rest, which is negative where the hole is better screened. Satellites, multiplets and vibrations are left out.", "method": "Plane-wave PAW DFT in VASP 6.6.1, in r²SCAN, HSE06 and PBEsol, all on that one structure, with a cutoff of 450 eV, real-space projectors, Gaussian smearing of 0.05 eV, the Γ point, and the Coulomb kernel cut off across the vacuum. The PAW files are O, Zr_sv, H, Ti_sv and C. Each energy is the difference of two self-consistent total energies, with and without the hole (ΔSCF). The hole is spherical and has no spin, and the rest of the core is frozen. The runs have no spin. The electron leaves the slab. Our own classical correction turns the thin slab, with a hole in every cell, into a thick solid with one hole. It treats the hole as a charge in a layered dielectric (after Komsa and Pasquarello, Phys. Rev. Lett. 110, 095505, 2013), whose permittivity is the slab's own answer to a field in r²SCAN. With a hole the bands' fillings are held, with few or no empty bands, so VASP's warnings of too few bands and of their order are expected. The energy is minimised until a step gains under 3 meV, or for at most 16 steps (twice, if those still gain over 30), in PBEsol from the ground state's orbitals, and then in each other functional from the last one's. That aims at the state which grows out of the ground state, though where the hole pulls an empty level down, electrons can drift into it. Charges are Bader's, from critic2, and count the hole's own. They're only a rough guide to a shift, since a hole makes its atom's basin swell, and the border between two atoms of one element moves easily. So a species' gain of Bader electrons overstates what the hole draws from the slab, most of all where its atom is bonded to the surface. A bond here is a distance within about 0.4 Å of the sum of two covalent radii.", "scale": "The calculation gives only differences, so each functional is made to match one measured line of each element, which no shift depends on: Ti 2p3/2 at 453.8 eV from the Fermi level in titanium (as given by the X-Ray Data Booklet), with HSE06 made to match r²SCAN on TiCl4 gas instead; O 1s at 539.9 eV in H2O gas (as given by Ozaki et al., 2016); C 1s at 290.84 eV in CH4 gas (as given by Wang and Chong, 2025); Zr 3d5/2 at 178.8 eV from the Fermi level in zirconium (as given by the X-Ray Data Booklet), with HSE06 made to match r²SCAN on ZrCl4 gas instead. ", "known_errors": "Our lab check was on OH, water and small molecules on oxides, half of them on TiO₂. r²SCAN missed 14 measured shifts between two lines of one element in one sample by 0.30 eV on average, or 11% of their mean size (HSE06 by 0.31 eV and PBEsol by 0.29 eV), and by 1.1 at most, and had the right sign in 14 of the 14 of 0.2 eV or more. It missed 4 distances between lines of unlike elements by 0.34 eV on average, or 0.16% (HSE06 by 0.26 eV and PBEsol by 0.53 eV), and by 0.5 at most. That met our own marks. It had no case like this one, with such a species on this sort of substrate, so these values' errors may be larger. A transition metal's own line in a compound is less sure: r²SCAN missed 6 measured shifts of Ti, Cr, Fe and Co between gases by 0.45 eV on average, or 18% (HSE06 by 0.30 eV). The scale of Ti and Zr is set in a metallic crystal, and carries over to other materials less well. On such scales r²SCAN's binding energies of gases were off from measurements by -0.1 to +0.1 eV for Sn, -1.2 to -0.3 eV for Ti, -1.1 to -0.3 eV for Cr, +0.3 to +0.4 eV for Fe and +0.2 to +0.9 eV for Co (at most 0.3%), and no other element was tested. A distance between such a line and another element's has that error too, and shifts between like compounds should be surer. On the molecules by which we chose the PAW files, r²SCAN's shifts differed on average from those of all-electron PySCF, whose whole core relaxes, by 0.09 eV for Ti (3%; 3 molecules; 0.10 eV in the final-state part alone), 0.03 eV for O (2%; 8 molecules; 0.05 eV in the final-state part alone), 0.05 eV for C (1%; 10 molecules; 0.03 eV in the final-state part alone) and 0.05 eV for Zr (2%; 4 molecules; 0.05 eV in the final-state part alone). In tests on a few insulators and semiconductors, a line moved by 0.03 eV on average and 0.16 at most with the holes twice as far apart, at the same coverage (21 holes, in PBEsol); by 0.03 eV on average and 0.10 at most with a thicker slab (9 holes, in PBEsol); by 0.01 eV on average and 0.08 at most with a finer k-mesh (15 holes, in PBEsol); by 0.03 eV on average and 0.13 at most with a cutoff of 600 eV and exact projectors (9 holes, in r²SCAN). Between our thin slabs of one compound, the distance of the substrate's own lines from each other varies by up to about 0.4 eV (0.7 in SrTiO₃). No shift of a surface species from a free molecule was checked against measurements, and such a one also has the error of the face's vacuum level. The lines are for this coverage, and include the field of the species in the other cells. In three PBEsol tests outside metals, a quarter of the coverage moved a line by 0.14 to 0.37 eV, or 14 to 27% of the species' change to the vacuum level. A line also depends on its structure: bonds 0.02 Å shorter moved one molecule's Hf 4f by 0.22 eV.", "substrate": {"about": "Its own lines are of a hole on one atom near the clean slab's middle, which is only 5 Å under its outermost atoms, moved by their initial-state shifts to the mean of that element's atoms there.", "binding_energy_eV": {"Zr 3d5/2": {"r²SCAN": 186.62, "HSE06": 186.68, "PBEsol": 186.25}, "O 1s": {"r²SCAN": 535.02, "HSE06": 535.05, "PBEsol": 535.13}}, "standard_deviation_of_those_atoms'_levels_in_r²SCAN_eV": {"Zr": 0.03, "O": 0.14}, "electronic_permittivity_in_the_slab's_middle_in_r²SCAN": 4.6, "change_of_the_vacuum_level_from_the_clean_face's_in_r²SCAN_eV": -0.68}, "lines": [{"line": "Ti 2p3/2", "atom": "Ti1", "which_is": "Ti in C9H21O3Ti, bonded to 3 O, and to 3 O of the surface", "atoms_like_it_with_itself": 1, "bond_lengths_ang": {"O": [1.82, 1.83, 1.94], "surface O": [1.98, 2.11, 2.17]}, "height_over_the_clean_face's_outermost_heavy_atom_ang": 0.9, "binding_energy_eV": {"r²SCAN": 462.49, "HSE06": 462.74, "PBEsol": 462.1}, "shifts": [{"from": "free Ti(OiPr)4's Ti bonded to 4 O", "eV": {"r²SCAN": 0.2, "HSE06": 0.27, "PBEsol": 0.12}, "initial-state_part_in_r²SCAN_eV": 1.43, "final-state_part_in_r²SCAN_eV": -1.23}], "in_r²SCAN": {"bader_charge_without_and_with_the_hole_e": [2.3, 2.08], "species'_gain_of_bader_electrons_with_the_hole": 0.44, "correction_for_the_hole's_images_already_included_eV": 3.43}}, {"line": "O 1s", "atom": "O2", "which_is": "O in C9H21O3Ti, bonded to C and Ti, and to Zr of the surface", "atoms_like_it_with_itself": 1, "bond_lengths_ang": {"C": [1.44], "Ti": [1.94], "surface Zr": [2.28]}, "height_over_the_clean_face's_outermost_heavy_atom_ang": 0.9, "binding_energy_eV": {"r²SCAN": 536.15, "HSE06": 536.19, "PBEsol": 536.23}, "shifts": [{"from": "the substrate's own line", "eV": {"r²SCAN": 1.13, "HSE06": 1.14, "PBEsol": 1.1}, "initial-state_part_in_r²SCAN_eV": 0.59, "final-state_part_in_r²SCAN_eV": 0.54}, {"from": "free Ti(OiPr)4's O bonded to C and Ti", "eV": {"r²SCAN": -0.17, "HSE06": -0.14, "PBEsol": -0.2}, "initial-state_part_in_r²SCAN_eV": 0.91, "final-state_part_in_r²SCAN_eV": -1.08}], "in_r²SCAN": {"bader_charge_without_and_with_the_hole_e": [-1.21, -0.74], "species'_gain_of_bader_electrons_with_the_hole": 0.21, "correction_for_the_hole's_images_already_included_eV": 3.41}}, {"line": "C 1s", "atom": "C3", "which_is": "C in C9H21O3Ti, bonded to H, O and 2 C", "atoms_like_it_with_itself": 3, "bond_lengths_ang": {"H": [1.1], "O": [1.41], "C": [1.52, 1.52]}, "height_over_the_clean_face's_outermost_heavy_atom_ang": 2.8, "binding_energy_eV": {"r²SCAN": 291.35, "HSE06": 291.42, "PBEsol": 291.35}, "shifts": [{"from": "free Ti(OiPr)4's C bonded to H, O and 2 C", "eV": {"r²SCAN": -0.4, "HSE06": -0.41, "PBEsol": -0.44}, "initial-state_part_in_r²SCAN_eV": 0.56, "final-state_part_in_r²SCAN_eV": -0.96}], "in_r²SCAN": {"bader_charge_without_and_with_the_hole_e": [0.56, -0.5], "species'_gain_of_bader_electrons_with_the_hole": 0.16, "range_of_the_like_atoms'_initial-state_shifts_from_this_one_eV": [-0.1, 0.17], "correction_for_the_hole's_images_already_included_eV": 3.61}}, {"line": "O 1s", "atom": "O4", "which_is": "O in C9H21O3Ti, bonded to C and Ti", "atoms_like_it_with_itself": 2, "bond_lengths_ang": {"C": [1.41], "Ti": [1.83]}, "height_over_the_clean_face's_outermost_heavy_atom_ang": 1.7, "binding_energy_eV": {"r²SCAN": 535.81, "HSE06": 535.81, "PBEsol": 535.9}, "shifts": [{"from": "the substrate's own line", "eV": {"r²SCAN": 0.79, "HSE06": 0.76, "PBEsol": 0.77}, "initial-state_part_in_r²SCAN_eV": 0.28, "final-state_part_in_r²SCAN_eV": 0.51}, {"from": "free Ti(OiPr)4's O bonded to C and Ti", "eV": {"r²SCAN": -0.51, "HSE06": -0.53, "PBEsol": -0.53}, "initial-state_part_in_r²SCAN_eV": 0.61, "final-state_part_in_r²SCAN_eV": -1.12}], "in_r²SCAN": {"bader_charge_without_and_with_the_hole_e": [-1.16, -0.71], "species'_gain_of_bader_electrons_with_the_hole": 0.21, "range_of_the_like_atoms'_initial-state_shifts_from_this_one_eV": [0.0, 0.11], "correction_for_the_hole's_images_already_included_eV": 3.48}}, {"line": "C 1s", "atom": "C5", "which_is": "C in C9H21O3Ti, bonded to 3 H and C", "atoms_like_it_with_itself": 6, "bond_lengths_ang": {"H": [1.09, 1.09, 1.09], "C": [1.52]}, "height_over_the_clean_face's_outermost_heavy_atom_ang": 2.5, "binding_energy_eV": {"r²SCAN": 289.7, "HSE06": 289.73, "PBEsol": 289.67}, "shifts": [{"from": "free Ti(OiPr)4's C bonded to 3 H and C", "eV": {"r²SCAN": -0.45, "HSE06": -0.44, "PBEsol": -0.5}, "initial-state_part_in_r²SCAN_eV": 0.53, "final-state_part_in_r²SCAN_eV": -0.98}], "in_r²SCAN": {"bader_charge_without_and_with_the_hole_e": [-0.08, -1.12], "species'_gain_of_bader_electrons_with_the_hole": 0.14, "range_of_the_like_atoms'_initial-state_shifts_from_this_one_eV": [-0.05, 0.39], "correction_for_the_hole's_images_already_included_eV": 3.58}}, {"line": "O 1s", "atom": "O6", "which_is": "surface O bonded to H and 2 Zr, and to Ti of the species", "atoms_like_it_with_itself": 1, "bond_lengths_ang": {"H": [0.96], "Zr": [2.21, 2.34], "species Ti": [2.11]}, "height_over_the_clean_face's_outermost_heavy_atom_ang": 0.1, "binding_energy_eV": {"r²SCAN": 536.99, "HSE06": 537.07, "PBEsol": 536.95}, "shifts": [{"from": "the substrate's own line", "eV": {"r²SCAN": 1.97, "HSE06": 2.02, "PBEsol": 1.82}, "initial-state_part_in_r²SCAN_eV": 0.97, "final-state_part_in_r²SCAN_eV": 1.0}], "in_r²SCAN": {"bader_charge_without_and_with_the_hole_e": [-1.35, -0.86], "correction_for_the_hole's_images_already_included_eV": 3.27}}, {"line": "Zr 3d5/2", "atom": "Zr7", "which_is": "surface Zr bonded to 6 O, and to O of the species", "atoms_like_it_with_itself": 1, "bond_lengths_ang": {"O": [2.02, 2.09, 2.15, 2.16, 2.17, 2.32], "species O": [2.28]}, "height_over_the_clean_face's_outermost_heavy_atom_ang": -1.1, "binding_energy_eV": {"r²SCAN": 186.5, "HSE06": 186.56, "PBEsol": 186.13}, "shifts": [{"from": "the substrate's own line", "eV": {"r²SCAN": -0.12, "HSE06": -0.11, "PBEsol": -0.12}, "initial-state_part_in_r²SCAN_eV": -0.22, "final-state_part_in_r²SCAN_eV": 0.1}], "in_r²SCAN": {"bader_charge_without_and_with_the_hole_e": [2.66, 2.72], "correction_for_the_hole's_images_already_included_eV": 3.18}}, {"line": "O 1s", "atom": "O8", "which_is": "surface O bonded to 2 Zr, and to Ti of the species", "atoms_like_it_with_itself": 2, "bond_lengths_ang": {"Zr": [2.07, 2.15], "species Ti": [1.98]}, "height_over_the_clean_face's_outermost_heavy_atom_ang": -0.9, "binding_energy_eV": {"r²SCAN": 534.63, "HSE06": 534.67, "PBEsol": 534.74}, "shifts": [{"from": "the substrate's own line", "eV": {"r²SCAN": -0.39, "HSE06": -0.37, "PBEsol": -0.39}, "initial-state_part_in_r²SCAN_eV": -0.4, "final-state_part_in_r²SCAN_eV": 0.01}], "in_r²SCAN": {"bader_charge_without_and_with_the_hole_e": [-1.28, -0.8], "range_of_the_like_atoms'_initial-state_shifts_from_this_one_eV": [0.0, 0.22], "correction_for_the_hole's_images_already_included_eV": 3.24}}], "agreement_of_the_functionals": {"shifts_whose_sign_they_agree_on": 10, "shifts_whose_sign_they_disagree_on": 0, "their_mean_span": "0.06 eV, or 10% of the shifts' mean size"}, "clean_face's_top_atoms'_binding_energies_in_r²SCAN_eV": ["O bonded to H and 2 Zr, 0.0 Å deep: 536.23", "Zr bonded to 6 O, 1.2 Å deep: 186.58", "Zr bonded to 7 O, 1.5 Å deep: 186.75", "O bonded to 2 Zr, 0.3 Å deep: 534.55", "O bonded to 3 Zr, 1.8 Å deep: 534.93", "O bonded to 4 Zr, 2.6 Å deep: 535.42", "O bonded to H and 2 Zr, 0.7 Å deep: 536.41"], "structure": {"about": "In Å, with z along the outward normal. The atoms with lines are numbered, and the rest of the species and the slab's nearest atoms follow.", "cell_ang": [[10.255, 0.0, 0.0], [0.0, 10.464, 0.0], [0.0, 0.0, 26.0]], "atoms": ["Ti1 0.00 0.00 0.00", "O2 -1.63 1.06 -0.01", "C3 -0.48 -2.42 1.86", "O4 -0.62 -1.55 0.76", "C5 -1.53 2.84 1.64", "O6 1.63 -1.05 -0.83", "Zr7 -2.56 0.49 -2.01", "O8 -0.70 -0.57 -1.77", "C -1.29 -3.68 1.58", "C 0.98 -2.74 2.12", "H -2.33 -3.43 1.35", "H -0.86 -4.21 0.73", "H -1.28 -4.35 2.44", "H -0.90 -1.91 2.74", "H 1.39 -3.29 1.27", "H 1.55 -1.82 2.27", "H 1.08 -3.36 3.01", "C 3.28 1.23 1.34", "C 1.91 1.54 1.91", "C 1.91 1.46 3.43", "O 0.93 0.66 1.42", "H 4.05 1.85 1.80", "H 3.54 0.18 1.50", "H 3.32 1.43 0.26", "H 1.62 2.56 1.61", "H 2.21 0.46 3.75", "H 0.91 1.66 3.83", "H 2.61 2.18 3.86", "C -2.31 1.64 1.12", "C -2.54 0.60 2.21", "H -2.14 3.40 2.36", "H -1.26 3.53 0.83", "H -0.62 2.52 2.13", "H -3.28 1.96 0.74", "H -3.15 1.03 3.00", "H -3.07 -0.26 1.80", "H -1.59 0.27 2.64", "H 2.10 -1.73 -0.33", "O -4.14 1.49 -1.25", "H -2.81 3.45 -0.56", "Zr 0.37 -2.21 -2.42", "O -1.37 2.07 -2.69", "O -3.18 -1.00 -3.45", "O 1.08 1.46 -1.18", "O -3.46 -1.14 -0.88", "Zr 2.53 0.46 -2.17", "H -0.15 -5.17 -1.15", "O -3.65 1.55 -3.76", "H 2.29 -6.98 -0.53", "H -2.87 -1.72 -0.39", "O 1.19 -3.65 -1.21", "H 4.96 0.11 -1.23", "O 1.93 -1.02 -3.47", "O -3.43 4.08 -0.94", "O -0.77 -5.79 -1.58", "O -0.37 -1.51 -4.38", "O 4.33 -0.55 -1.60", "O -1.35 -3.27 -2.70", "O 1.67 -6.37 -0.93", "O 3.72 2.04 -2.65", "O -3.98 -3.72 -1.21"]}, "run_times": ["the ground state of a slab in VASP, in PBEsol and then r²SCAN and then HSE06, with its answer to a field (153 atoms): 3,066 s on 16 vCPUs (Intel Xeon).", "a core hole of a slab in VASP, in PBEsol and then r²SCAN and then HSE06, 8 runs (153 atoms): 1,328 to 3,541 s each on 16 vCPUs (AMD EPYC, Intel Xeon)."]}